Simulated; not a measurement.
{"series": "AlN with n C on anion sites and n O on anion sites, in a cell of 48 formula units, stress-free", "what_changes": "the number n", "about": "These values are gathered from the members' own records, and the series may have further members that aren't given here. A pair of members is compared in the methods that have both. The methods disagree on it if two put it in opposite orders, each by more than any stated margin, and it's otherwise too close to tell if one is within that margin. Signs are counted likewise. A percentage is null where the mean size is within the margin. Agreement between methods doesn't show that they're right.", "quantities": [{"quantity": "the rock salt phase's energy over the wurtzite phase's, in meV per formula unit", "methods_and_checks": ["DFT, from structures that the learned potential PET-MAD proposed. Each semilocal functional has its own relaxations, and any other method is a single point on those of r²SCAN+rVV10. Rock salt's cations are always quasi-random. The nearest checks against measurements follow, for r²SCAN+rVV10. The dopant's share past which rock salt is lower than wurtzite, against where it first appears in films: 33% off on 4 values (mark 25%). This missed our marks. It's 49% against 35 to 40% in AlScN, 37% against 58% in ZnMgO, and 19% against 30% in AlCrN."], "members": [{"member": "n = 0 (Al48N48)", "r²SCAN+rVV10": 300.9, "r²SCAN": 342.2, "PBEsol": 208.7, "LDA": 194.0, "HSE06": 290.4, "RPA@r²SCAN": 313.4}, {"member": "n = 1 (Al48CN46O)", "r²SCAN+rVV10": 296.6, "r²SCAN": 338.1, "PBEsol": 204.3, "LDA": 189.7, "HSE06": 286.9}, {"member": "n = 2 (Al48C2N44O2)", "r²SCAN+rVV10": 292.5, "r²SCAN": 333.2, "PBEsol": 200.7, "LDA": 186.7, "HSE06": 282.4}], "agreement": {"margin": 2.0, "all methods": {"on_each_member's_sign": {"agree": 3, "disagree": 0}, "on_each_pair's_order": {"agree": 3, "disagree": 0}}, "r²SCAN against r²SCAN+rVV10": {"on_each_member's_sign": {"agree": 3, "disagree": 0}, "on_each_pair's_order": {"agree": 3, "disagree": 0}, "mean_difference": 41.2, "mean_absolute_difference_as_percent_of_the_mean_size": 13.9, "mean_absolute_difference_in_changes_between_members_as_percent_of_their_mean_size": 9.5}, "PBEsol against r²SCAN+rVV10": {"on_each_member's_sign": {"agree": 3, "disagree": 0}, "on_each_pair's_order": {"agree": 3, "disagree": 0}, "mean_difference": -92.1, "mean_absolute_difference_as_percent_of_the_mean_size": 31.0, "mean_absolute_difference_in_changes_between_members_as_percent_of_their_mean_size": 6.0}, "LDA against r²SCAN+rVV10": {"on_each_member's_sign": {"agree": 3, "disagree": 0}, "on_each_pair's_order": {"agree": 3, "disagree": 0}, "mean_difference": -107.0, "mean_absolute_difference_as_percent_of_the_mean_size": 35.9, "mean_absolute_difference_in_changes_between_members_as_percent_of_their_mean_size": 13.1}, "HSE06 against r²SCAN+rVV10": {"on_each_member's_sign": {"agree": 3, "disagree": 0}, "on_each_pair's_order": {"agree": 3, "disagree": 0}, "mean_difference": -10.1, "mean_absolute_difference_as_percent_of_the_mean_size": 3.4, "mean_absolute_difference_in_changes_between_members_as_percent_of_their_mean_size": 9.5}}}, {"quantity": "the wurtzite phase's gap, in eV", "methods_and_checks": ["DFT, from structures that the learned potential PET-MAD proposed. Each semilocal functional has its own relaxations, and any other method is a single point on those of r²SCAN+rVV10. The gap counts a defect's level. The nearest checks against measurements follow. The HSE06 gap, against AlScN, AlBN, AlYN and ZnMgO films: 12% off on 13 values (mark 10%); the changes are 39% off; 7 of 8 go the right way. This missed our marks."], "members": [{"member": "n = 0 (Al48N48)", "r²SCAN+rVV10": 4.89, "r²SCAN": 4.9, "PBEsol": 4.11, "LDA": 4.42, "HSE06": 5.63, "G₀W₀@r²SCAN": 6.42}, {"member": "n = 1 (Al48CN46O)", "r²SCAN+rVV10": 4.35, "r²SCAN": 4.37, "PBEsol": 3.64, "LDA": 3.9, "HSE06": 5.06}, {"member": "n = 2 (Al48C2N44O2)", "r²SCAN+rVV10": 4.09, "r²SCAN": 4.1, "PBEsol": 3.4, "LDA": 3.64, "HSE06": 4.78}], "agreement": {"margin": 0.03, "all methods": {"on_each_member's_sign": {"agree": 3, "disagree": 0}, "on_each_pair's_order": {"agree": 3, "disagree": 0}}, "r²SCAN against r²SCAN+rVV10": {"on_each_member's_sign": {"agree": 3, "disagree": 0}, "on_each_pair's_order": {"agree": 3, "disagree": 0}, "mean_difference": 0.0133, "mean_absolute_difference_as_percent_of_the_mean_size": 0.3, "mean_absolute_difference_in_changes_between_members_as_percent_of_their_mean_size": 1.3}, "PBEsol against r²SCAN+rVV10": {"on_each_member's_sign": {"agree": 3, "disagree": 0}, "on_each_pair's_order": {"agree": 3, "disagree": 0}, "mean_difference": -0.727, "mean_absolute_difference_as_percent_of_the_mean_size": 16.4, "mean_absolute_difference_in_changes_between_members_as_percent_of_their_mean_size": 11.2}, "LDA against r²SCAN+rVV10": {"on_each_member's_sign": {"agree": 3, "disagree": 0}, "on_each_pair's_order": {"agree": 3, "disagree": 0}, "mean_difference": -0.457, "mean_absolute_difference_as_percent_of_the_mean_size": 10.3, "mean_absolute_difference_in_changes_between_members_as_percent_of_their_mean_size": 2.5}, "HSE06 against r²SCAN+rVV10": {"on_each_member's_sign": {"agree": 3, "disagree": 0}, "on_each_pair's_order": {"agree": 3, "disagree": 0}, "mean_difference": 0.713, "mean_absolute_difference_as_percent_of_the_mean_size": 16.1, "mean_absolute_difference_in_changes_between_members_as_percent_of_their_mean_size": 6.2}}}, {"quantity": "the barrier to uniform reversal by the layered hexagonal structure, in meV per formula unit", "methods_and_checks": ["DFT, from structures that the learned potential PET-MAD proposed. Each semilocal functional has its own relaxations, and any other method is a single point on those of r²SCAN+rVV10. A barrier is its top over the starting state, so it leaves out the larger climb from any lower structure on the way. Barriers have no measured values. The nearest checks against measurements follow, for r²SCAN+rVV10. The steepest slope of a uniform reversal's energy against its polarisation, in stress-free cells, against alloy films' coercive fields: 4.0 times as large on 9 values (mark 50%). This missed our marks. In clamped AlScN it's 6 times. Films switch by nuclei and moving walls. That slope's relative changes, against those of coercive fields: the changes are 39% off; 12 of 14 go the right way. This met our marks."], "members": [{"member": "n = 0 (Al48N48)", "r²SCAN+rVV10": 226.2, "r²SCAN": 234.8, "PBEsol": 194.5, "LDA": 194.1, "HSE06": 223.6, "RPA@r²SCAN": 243.0}, {"member": "n = 1 (Al48CN46O)", "r²SCAN+rVV10": 213.9, "r²SCAN": 222.9, "PBEsol": 182.4, "LDA": 181.3, "HSE06": 212.1}, {"member": "n = 2 (Al48C2N44O2)", "r²SCAN+rVV10": 206.5, "r²SCAN": 215.2, "PBEsol": 176.0, "LDA": 174.7, "HSE06": 204.5}], "agreement": {"margin": 2.0, "all methods": {"on_each_member's_sign": {"agree": 3, "disagree": 0}, "on_each_pair's_order": {"agree": 3, "disagree": 0}}, "r²SCAN against r²SCAN+rVV10": {"on_each_member's_sign": {"agree": 3, "disagree": 0}, "on_each_pair's_order": {"agree": 3, "disagree": 0}, "mean_difference": 8.77, "mean_absolute_difference_as_percent_of_the_mean_size": 4.1, "mean_absolute_difference_in_changes_between_members_as_percent_of_their_mean_size": 2.0}, "PBEsol against r²SCAN+rVV10": {"on_each_member's_sign": {"agree": 3, "disagree": 0}, "on_each_pair's_order": {"agree": 3, "disagree": 0}, "mean_difference": -31.2, "mean_absolute_difference_as_percent_of_the_mean_size": 14.5, "mean_absolute_difference_in_changes_between_members_as_percent_of_their_mean_size": 6.1}, "LDA against r²SCAN+rVV10": {"on_each_member's_sign": {"agree": 3, "disagree": 0}, "on_each_pair's_order": {"agree": 3, "disagree": 0}, "mean_difference": -32.2, "mean_absolute_difference_as_percent_of_the_mean_size": 14.9, "mean_absolute_difference_in_changes_between_members_as_percent_of_their_mean_size": 4.1}, "HSE06 against r²SCAN+rVV10": {"on_each_member's_sign": {"agree": 3, "disagree": 0}, "on_each_pair's_order": {"agree": 3, "disagree": 0}, "mean_difference": -2.13, "mean_absolute_difference_as_percent_of_the_mean_size": 1.0, "mean_absolute_difference_in_changes_between_members_as_percent_of_their_mean_size": 4.1}}}, {"quantity": "the barrier on the lowest free path found, in meV per formula unit", "methods_and_checks": ["DFT, from structures that the learned potential PET-MAD proposed. Each semilocal functional has its own relaxations, and any other method is a single point on those of r²SCAN+rVV10. A barrier is its top over the starting state, so it leaves out the larger climb from any lower structure on the way. On a free path the rows of atoms needn't reverse in step, so its barrier depends on the cell's size. The main method is r²SCAN+rVV10. The other methods have only the saddle that is highest in the main one. Barriers have no measured values. The nearest checks against measurements follow, for r²SCAN+rVV10. The steepest slope of a uniform reversal's energy against its polarisation, in stress-free cells, against alloy films' coercive fields: 4.0 times as large on 9 values (mark 50%). This missed our marks. In clamped AlScN it's 6 times. Films switch by nuclei and moving walls. That slope's relative changes, against those of coercive fields: the changes are 39% off; 12 of 14 go the right way. This met our marks."], "members": [{"member": "n = 0 (Al48N48)", "r²SCAN+rVV10": 95.0, "r²SCAN": 91.4, "PBEsol": 92.5, "LDA": 96.0, "HSE06": 92.0}, {"member": "n = 1 (Al48CN46O)", "r²SCAN+rVV10": 79.7, "r²SCAN": 76.4, "PBEsol": 78.1, "LDA": 81.0, "HSE06": 77.1}, {"member": "n = 2 (Al48C2N44O2)", "r²SCAN+rVV10": 85.0, "r²SCAN": 81.2, "PBEsol": 83.5, "LDA": 86.9, "HSE06": 82.0}], "agreement": {"margin": 2.0, "all methods": {"on_each_member's_sign": {"agree": 3, "disagree": 0}, "on_each_pair's_order": {"agree": 3, "disagree": 0}}, "r²SCAN against r²SCAN+rVV10": {"on_each_member's_sign": {"agree": 3, "disagree": 0}, "on_each_pair's_order": {"agree": 3, "disagree": 0}, "mean_difference": -3.57, "mean_absolute_difference_as_percent_of_the_mean_size": 4.1, "mean_absolute_difference_in_changes_between_members_as_percent_of_their_mean_size": 3.3}, "PBEsol against r²SCAN+rVV10": {"on_each_member's_sign": {"agree": 3, "disagree": 0}, "on_each_pair's_order": {"agree": 3, "disagree": 0}, "mean_difference": -1.87, "mean_absolute_difference_as_percent_of_the_mean_size": 2.2, "mean_absolute_difference_in_changes_between_members_as_percent_of_their_mean_size": 6.5}, "LDA against r²SCAN+rVV10": {"on_each_member's_sign": {"agree": 3, "disagree": 0}, "on_each_pair's_order": {"agree": 3, "disagree": 0}, "mean_difference": 1.4, "mean_absolute_difference_as_percent_of_the_mean_size": 1.6, "mean_absolute_difference_in_changes_between_members_as_percent_of_their_mean_size": 5.9}, "HSE06 against r²SCAN+rVV10": {"on_each_member's_sign": {"agree": 3, "disagree": 0}, "on_each_pair's_order": {"agree": 3, "disagree": 0}, "mean_difference": -2.87, "mean_absolute_difference_as_percent_of_the_mean_size": 3.3, "mean_absolute_difference_in_changes_between_members_as_percent_of_their_mean_size": 2.6}}}, {"quantity": "the polarisation that reverses by the layered hexagonal structure, in μC/cm²", "methods_and_checks": ["DFT, from structures that the learned potential PET-MAD proposed. Each semilocal functional has its own relaxations, and any other method is a single point on those of r²SCAN+rVV10. The nearest checks against measurements follow, for r²SCAN+rVV10. The polarisation, against the remanent one of AlScN, AlBN, AlYN, AlGdN, GaScN and ZnMgO films: 7% off on 15 values (mark 10%); the changes are 37% off; 6 of 6 go the right way. This met our marks."], "members": [{"member": "n = 0 (Al48N48)", "r²SCAN+rVV10": 135.0, "r²SCAN": 134.7, "PBEsol": 133.8, "LDA": 136.0}, {"member": "n = 1 (Al48CN46O)", "r²SCAN+rVV10": 129.7, "r²SCAN": 129.4, "PBEsol": 128.6, "LDA": 130.7}, {"member": "n = 2 (Al48C2N44O2)", "r²SCAN+rVV10": 133.8, "r²SCAN": 133.6, "PBEsol": 132.6, "LDA": 134.7}], "agreement": {"margin": 0.3, "all methods": {"on_each_member's_sign": {"agree": 3, "disagree": 0}, "on_each_pair's_order": {"agree": 3, "disagree": 0}}, "r²SCAN against r²SCAN+rVV10": {"on_each_member's_sign": {"agree": 3, "disagree": 0}, "on_each_pair's_order": {"agree": 3, "disagree": 0}, "mean_difference": -0.267, "mean_absolute_difference_as_percent_of_the_mean_size": 0.2, "mean_absolute_difference_in_changes_between_members_as_percent_of_their_mean_size": 1.9}, "PBEsol against r²SCAN+rVV10": {"on_each_member's_sign": {"agree": 3, "disagree": 0}, "on_each_pair's_order": {"agree": 3, "disagree": 0}, "mean_difference": -1.17, "mean_absolute_difference_as_percent_of_the_mean_size": 0.9, "mean_absolute_difference_in_changes_between_members_as_percent_of_their_mean_size": 1.9}, "LDA against r²SCAN+rVV10": {"on_each_member's_sign": {"agree": 3, "disagree": 0}, "on_each_pair's_order": {"agree": 3, "disagree": 0}, "mean_difference": 0.967, "mean_absolute_difference_as_percent_of_the_mean_size": 0.7, "mean_absolute_difference_in_changes_between_members_as_percent_of_their_mean_size": 1.9}}}]}